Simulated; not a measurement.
{"material": "amorphous SiO₂/largely crystalline HfO₂ with an oxide layer of 50% V and 50% Y", "family": "dipole layers between amorphous silica and largely crystalline hafnia", "design": {"dopant": "V", "codopant": "Y", "share": 50}, "added_cations_1e14_per_cm2": {"V": 3.63, "Y": 3.63}, "method": "Learned potentials made this structure. NEP89 quenched the two films, and PET-MAD relaxed them, and then, with every mass set to 25 u, melted the middle of the stack at 5000 K, held it at 3200 K for 4.5 ps, cooled it to 1400 K in 9 ps and then to 100 K, and relaxed it. r²SCAN at 500 eV (PAW, Γ point, dipole correction) then relaxed it for up to 12 steps, towards 0.12 eV/Å. Atoms tagged 0 stayed where the potentials put them, and those tagged 2 moved as one body. The undoped stacks' and crystalline oxides' values were calculated beforehand in the DFT code, with the same PAW files. A threshold shift is the vacuum step of a blank, which is the same stack with a layer of HfO₂, less this stack's.", "check_against_measurements": "This method missed its check: for six elements, differences between mean shifts were 0.32 V off, where 0.25 was allowed and predicting no change gives 0.44. That supports a large change's direction, and not its size. The other quantities are unchecked. No measured shift was compared for V. Measured with Y alone, in other stacks: −0.14 V for 0.1 nm of its oxide, and −0.22 V for 0.7 nm (Zheng et al., IEEE Transactions on Electron Devices, 2022).", "limits": "There is no silicon channel, gate metal or fixed charge, and the layer was put at the interface by hand. The potentials have no explicit long-range electrostatics. PET-MAD's energies favour large dipoles more than r²SCAN's do, so it probably exaggerates differences between layers. The slab's free faces can set its gap. The melt's height is fixed by an assumed volume for each oxide, which the added thickness mostly repeats.", "note": "This is one small glass. Its step scatters from glass to glass by 0.6 to 1.2 V, depending on the layer, so only the mean of many is a prediction. A state's shares are as the DFT code divides it among the atoms, and another division would give other shares.", "zero_of_the_shifts": "The blank only adds HfO₂ to HfO₂, which should shift nothing, yet its vacuum step lies 0.26 ± 0.05 V from that of the stack with no layer, for an unknown cause. So the zero of these shifts is unsure by about that much, and those from the blank were mostly more negative than the measured ones. This layer's mean shift is negative from the blank and positive from the stack with no layer, so the calculation doesn't show which way it moves a threshold.", "threshold_shift_of_all_cells_V": {"mean": -0.261, "standard_error": 0.068, "cells": 127, "mean_from_the_stack_with_no_layer": 0.007}, "r2SCAN": {"vacuum_step_hafnia_less_silica_eV": -1.289, "slab_gap_eV": 3.073, "highest_filled_state_shares": {"Si": 0.0, "O": 0.94, "Hf": 0.04, "Y": 0.02, "V": 0.0}, "lowest_empty_state_shares": {"Si": 0.02, "O": 0.26, "Hf": 0.0, "Y": 0.01, "V": 0.71}, "threshold_shift_V": -0.184, "largest_force_left_eV_per_angstrom": 0.058, "dopants": {"V": {"effective_coordination_number": 3.7, "oxygen_bond_angstrom": 1.709, "share_of_its_oxygens_on_Si": 0.38, "share_of_its_oxygens_on_Hf": 0.19}, "Y": {"effective_coordination_number": 5.64, "oxygen_bond_angstrom": 2.28, "share_of_its_oxygens_on_Si": 0.24, "share_of_its_oxygens_on_Hf": 0.57}}, "Si_O_Si_bridges": 43, "oxygens_on_one_Si": 10, "O_O_bonds": 0}, "structure_from_the_learned_potentials": {"cell_angstrom": [10.5, 10.5, 29.0], "elements": "Si Si O O O O O Si O O Si O O O Si O O O Si O O Si Si O O O O Si O O O O Si O Si O Si O Si O O O O O Si O Si Si Si O O Si Si O O O O O O Si O O O O O Si O Si Si O Si O O O O Hf O Hf Hf Hf O O O O O O Hf Hf Hf O O O Hf Hf Hf O O O O O Hf O O O O Hf Hf O O Hf O Hf O O O Hf Hf O O O Hf Hf O O Hf O Hf Hf O Hf O Hf O O O O O O O O O O O O O O Y O O O O O V O Y V V V O O Y O O O Y O O O", "tags": "000111010100000011001001000110110001111011011111100000000101101100010110222122122112112112122112112122221111222212121212121111222122111111112222111111111111111111111111", "positions_angstrom": [[7.484, 8.54, 6.056], [7.099, 0.85, 6.044], [1.597, 6.34, 5.713], [5.514, 0.139, 11.933], [1.971, 7.837, 12.671], [8.115, 0.013, 11.448], [4.735, 9.194, 8.722], [1.826, 8.961, 11.506], [6.748, 2.186, 5.178], [10.21, 1.336, 11.144], [2.865, 2.581, 6.181], [6.34, 3.605, 7.288], [8.898, 7.745, 6.102], [1.711, 3.65, 5.744], [1.023, 4.974, 6.355], [5.766, 0.5, 6.944], [2.328, 4.899, 12.624], [6.658, 3.154, 14.066], [5.43, 6.338, 5.819], [4.28, 2.982, 5.541], [6.487, 2.354, 10.982], [6.027, 9.98, 8.194], [9.657, 0.68, 7.874], [0.545, 3.72, 10.86], [5.428, 6.012, 7.434], [2.886, 7.628, 7.67], [1.308, 4.886, 7.957], [1.221, 5.041, 11.504], [1.546, 6.022, 10.241], [9.919, 5.189, 6.163], [6.664, 0.283, 9.414], [7.411, 0.903, 15.64], [6.574, 5.019, 8.071], [10.076, 2.051, 8.669], [5.82, 3.424, 5.747], [1.904, 1.956, 9.881], [6.7, 0.707, 10.968], [5.48, 4.736, 11.958], [8.95, 1.47, 15.652], [6.456, 7.503, 5.39], [4.08, 1.014, 10.076], [9.538, 5.492, 9.91], [7.07, 8.876, 7.604], [10.415, 5.764, 12.308], [5.685, 3.756, 10.669], [6.543, 4.698, 9.638], [8.983, 5.498, 11.447], [4.002, 0.781, 11.722], [9.609, 10.38, 10.776], [3.097, 2.569, 7.78], [2.08, 8.963, 5.584], [1.762, 10.338, 6.414], [2.645, 7.499, 6.066], [8.332, 1.097, 7.064], [2.472, 10.2, 7.858], [7.482, 9.965, 5.244], [10.321, 6.966, 8.114], [2.428, 8.688, 10.02], [4.007, 6.961, 5.376], [0.452, 5.817, 9.06], [2.922, 10.081, 12.104], [2.395, 1.121, 5.66], [9.509, 10.146, 9.144], [4.24, 3.531, 9.932], [0.201, 0.15, 6.744], [9.241, 6.435, 6.993], [7.943, 5.784, 7.684], [0.381, 2.318, 10.08], [3.154, 8.936, 8.592], [0.224, 9.331, 11.358], [3.366, 2.29, 9.346], [5.884, 4.93, 5.092], [5.708, 4.112, 21.892], [5.711, 7.612, 21.885], [8.236, 0.619, 22.086], [5.181, 7.309, 19.673], [8.233, 7.617, 22.083], [4.452, 0.612, 23.469], [0.863, 0.665, 19.685], [9.702, 4.115, 23.481], [2.982, 7.609, 22.076], [1.866, 9.361, 20.232], [9.394, 4.486, 18.897], [0.461, 0.625, 21.888], [8.808, 2.799, 16.636], [6.642, 5.727, 20.29], [4.453, 4.11, 23.475], [3.166, 9.277, 18.101], [8.193, 9.142, 18.707], [5.742, 2.364, 23.849], [8.032, 5.764, 16.756], [0.457, 4.112, 21.898], [9.702, 7.615, 23.47], [3.111, 5.943, 17.136], [5.367, 3.893, 19.798], [3.302, 2.358, 23.904], [5.22, 10.401, 17.603], [9.32, 7.301, 18.981], [0.493, 9.367, 23.832], [1.516, 4.746, 17.854], [1.87, 9.363, 22.365], [0.46, 7.611, 21.887], [2.986, 0.615, 22.079], [3.303, 9.36, 23.89], [4.269, 7.519, 17.768], [5.714, 0.517, 19.636], [0.787, 4.071, 19.626], [1.795, 7.704, 18.097], [8.552, 5.87, 23.903], [9.705, 0.616, 23.473], [5.712, 0.622, 21.89], [1.866, 2.362, 22.378], [6.77, 7.581, 18.597], [5.741, 9.363, 23.837], [1.378, 5.905, 20.28], [7.118, 5.865, 22.374], [8.248, 2.548, 18.647], [8.233, 4.116, 22.095], [10.436, 6.768, 15.386], [3.303, 5.865, 23.901], [0.642, 7.767, 19.704], [7.12, 9.367, 22.373], [6.996, 2.418, 20.276], [7.062, 9.489, 20.299], [1.269, 6.376, 14.124], [3.003, 9.701, 16.141], [4.45, 7.61, 23.464], [1.865, 5.86, 22.377], [8.554, 9.366, 23.901], [7.92, 5.879, 18.672], [0.492, 5.867, 23.849], [7.118, 2.366, 22.38], [1.83, 2.446, 20.259], [7.784, 6.531, 11.81], [1.782, 0.331, 17.965], [6.692, 4.008, 18.214], [4.219, 5.462, 19.194], [4.249, 4.622, 16.097], [4.557, 2.139, 19.474], [10.037, 2.142, 19.323], [8.554, 2.365, 23.908], [5.741, 5.864, 23.841], [0.494, 2.362, 23.852], [2.982, 4.111, 22.092], [7.547, 0.674, 18.437], [6.268, 6.066, 14.235], [3.097, 3.464, 14.247], [9.978, 9.672, 19.415], [1.36, 4.566, 15.013], [1.414, 10.062, 14.372], [3.702, 2.032, 12.661], [8.457, 4.01, 11.898], [6.128, 6.299, 12.607], [5.531, 9.454, 15.028], [3.532, 8.795, 14.184], [8.234, 3.362, 13.544], [1.534, 0.34, 15.806], [6.394, 10.102, 16.279], [9.182, 1.976, 14.097], [8.728, 4.572, 14.531], [10.135, 4.909, 16.371], [2.197, 1.828, 15.444], [4.479, 9.288, 19.748], [7.62, 9.044, 16.728], [6.508, 4.571, 15.843], [2.856, 6.946, 15.27], [10.18, 0.573, 16.165], [5.064, 7.536, 12.499]]}, "structure_after_r2SCAN": {"cell_angstrom": [10.5, 10.5, 29.0], "elements": "Si Si O O O O O Si O O Si O O O Si O O O Si O O Si Si O O O O Si O O O O Si O Si O Si O Si O O O O O Si O Si Si Si O O Si Si O O O O O O Si O O O O O Si O Si Si O Si O O O O Hf O Hf Hf Hf O O O O O O Hf Hf Hf O O O Hf Hf Hf O O O O O Hf O O O O Hf Hf O O Hf O Hf O O O Hf Hf O O O Hf Hf O O Hf O Hf Hf O Hf O Hf O O O O O O O O O O O O O O Y O O O O O V O Y V V V O O Y O O O Y O O O", "tags": "000111010100000011001001000110110001111011011111100000000101101100010110222122122112112112122112112122221111222212121212121111222122111111112222111111111111111111111111", "positions_angstrom": [[7.484, 8.54, 6.056], [7.099, 0.85, 6.044], [1.597, 6.34, 5.713], [5.579, 0.062, 11.883], [2.031, 7.746, 12.586], [8.176, 0.016, 11.455], [4.735, 9.194, 8.722], [1.861, 8.93, 11.494], [6.748, 2.186, 5.178], [10.248, 1.368, 11.136], [2.865, 2.581, 6.181], [6.34, 3.605, 7.288], [8.898, 7.745, 6.102], [1.711, 3.65, 5.744], [1.023, 4.974, 6.355], [5.766, 0.5, 6.944], [2.514, 4.879, 12.486], [6.885, 2.878, 13.868], [5.43, 6.338, 5.819], [4.28, 2.982, 5.541], [6.525, 2.302, 10.923], [6.027, 9.98, 8.194], [9.657, 0.68, 7.874], [0.768, 3.71, 10.696], [5.428, 6.012, 7.434], [2.886, 7.628, 7.67], [1.308, 4.886, 7.957], [1.38, 5.025, 11.404], [1.586, 6.089, 10.191], [9.919, 5.189, 6.163], [6.733, 0.237, 9.397], [7.651, 0.629, 15.385], [6.574, 5.019, 8.071], [10.076, 2.051, 8.669], [5.82, 3.424, 5.747], [1.933, 1.746, 9.836], [6.76, 0.667, 10.943], [5.536, 4.6, 11.979], [9.176, 1.226, 15.448], [6.456, 7.503, 5.39], [4.153, 0.937, 9.999], [9.594, 5.422, 9.865], [7.07, 8.876, 7.604], [10.535, 5.636, 12.25], [5.69, 3.683, 10.641], [6.515, 4.678, 9.633], [9.102, 5.356, 11.41], [4.077, 0.692, 11.638], [9.667, 10.397, 10.783], [3.097, 2.569, 7.78], [2.08, 8.963, 5.584], [1.762, 10.338, 6.414], [2.645, 7.499, 6.066], [8.332, 1.097, 7.064], [2.472, 10.2, 7.858], [7.482, 9.965, 5.244], [10.321, 6.966, 8.114], [2.418, 8.68, 9.996], [4.007, 6.961, 5.376], [0.48, 5.821, 9.04], [3.024, 9.993, 12.062], [2.395, 1.121, 5.66], [9.551, 10.15, 9.154], [4.228, 3.457, 9.942], [0.201, 0.15, 6.744], [9.241, 6.435, 6.993], [7.943, 5.784, 7.684], [0.453, 2.282, 10.032], [3.154, 8.936, 8.592], [0.276, 9.357, 11.383], [3.379, 2.207, 9.325], [5.884, 4.93, 5.092], [5.968, 3.838, 21.642], [5.97, 7.338, 21.635], [8.495, 0.345, 21.836], [5.446, 7.069, 19.446], [8.492, 7.343, 21.833], [4.711, 0.338, 23.219], [1.098, 0.398, 19.456], [9.961, 3.841, 23.231], [3.241, 7.335, 21.826], [2.125, 9.089, 19.98], [9.643, 4.221, 18.645], [0.72, 0.351, 21.638], [8.974, 2.565, 16.408], [6.877, 5.458, 20.05], [4.712, 3.836, 23.225], [3.426, 9.028, 17.88], [8.463, 8.868, 18.447], [6.001, 2.09, 23.599], [8.218, 5.497, 16.543], [0.717, 3.838, 21.648], [9.961, 7.341, 23.22], [3.345, 5.718, 16.97], [5.606, 3.628, 19.559], [3.562, 2.084, 23.654], [5.504, 10.133, 17.368], [9.575, 7.02, 18.738], [0.753, 9.093, 23.582], [1.759, 4.471, 17.629], [2.129, 9.089, 22.115], [0.719, 7.337, 21.638], [3.245, 0.341, 21.829], [3.562, 9.086, 23.64], [4.532, 7.289, 17.554], [5.994, 0.258, 19.392], [1.027, 3.794, 19.388], [2.061, 7.44, 17.863], [8.811, 5.596, 23.653], [9.964, 0.342, 23.223], [5.972, 0.348, 21.64], [2.125, 2.088, 22.128], [7.027, 7.324, 18.367], [6.0, 9.089, 23.587], [1.63, 5.631, 20.036], [7.377, 5.591, 22.124], [8.494, 2.283, 18.415], [8.492, 3.842, 21.845], [10.627, 6.582, 15.366], [3.562, 5.591, 23.651], [0.892, 7.493, 19.459], [7.38, 9.093, 22.123], [7.247, 2.151, 20.034], [7.34, 9.221, 20.048], [1.402, 6.261, 14.034], [3.269, 9.514, 15.938], [4.71, 7.336, 23.214], [2.125, 5.586, 22.127], [8.814, 9.092, 23.651], [8.157, 5.616, 18.446], [0.751, 5.593, 23.599], [7.377, 2.092, 22.13], [2.082, 2.172, 20.012], [7.89, 6.349, 11.819], [2.024, 0.078, 17.742], [6.924, 3.735, 17.987], [4.469, 5.212, 18.954], [4.447, 4.386, 15.893], [4.824, 1.869, 19.224], [10.283, 1.877, 19.09], [8.813, 2.091, 23.658], [6.001, 5.59, 23.591], [0.753, 2.088, 23.602], [3.241, 3.837, 21.842], [7.818, 0.408, 18.185], [6.387, 5.902, 14.202], [3.242, 3.361, 14.103], [10.245, 9.387, 19.166], [1.454, 4.376, 14.778], [1.552, 9.823, 14.26], [3.785, 1.974, 12.519], [8.638, 3.824, 11.731], [6.239, 6.144, 12.585], [5.786, 9.172, 14.794], [3.755, 8.578, 14.008], [8.457, 3.12, 13.356], [1.757, 0.139, 15.657], [6.658, 9.817, 16.033], [9.454, 1.766, 13.92], [8.91, 4.354, 14.333], [10.33, 4.656, 16.204], [2.383, 1.63, 15.257], [4.747, 9.046, 19.52], [7.891, 8.76, 16.477], [6.718, 4.26, 15.659], [3.054, 6.728, 15.104], [10.39, 0.361, 16.044], [5.19, 7.397, 12.437]]}, "run_times": ["melt and quench of 2 cells with the learned potential PET-MAD, 64 runs (168 atoms): 2,280 to 5,525 s each on 4 vCPUs (AMD EPYC, Intel Xeon).", "r²SCAN relaxation, 128 runs (168 atoms): 89 to 735 s each on 16 vCPUs (AMD EPYC, Intel Xeon).", "HSE06 single point, 4 runs (168 atoms): 454 to 712 s each on 16 vCPUs (AMD EPYC)."]}